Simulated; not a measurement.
{"formula": "Pd(NO3)2·2H2O", "space_group": "P2_1/c", "property": "relaxed structure and formation energy", "method": {"name": "r²SCAN+rVV10", "program": "dft", "known_error": "On molecular and organic crystals with hydrogen in our tests, none with a Hubbard U, it put 14 formation energies 0.1 eV per atom below their measured enthalpies, and made volumes 5% too small, on average. Its competing phases and elements may have used any of our builds. Put on one zero, their energies agreed within 0.13 meV per atom in nine of ten, but about one magnetic run in fifty ended in another state."}, "notes": ["The hull is built from a list of measured and predicted phases of these elements, in the same method. Most of those were relaxed by a learned potential and then loosely by DFT, which in a few left the potential's cell as it was.", "In our tests the cohesive energies of 22 transition metals missed by 0.4 eV per atom on average, and a compound carries its elements' errors in proportion.", "The formation energy leaves out zero-point energy, which matters with so much hydrogen.", "The cohesive energy is relative to free atoms, and not to free molecules.", "A label such as H1 counts that element's sites, in the structure's order.", "Another structure of this formula may hold other molecules, as an isomer does, and then isn't a form of the same compound.", "In a crystal of molecules, the gap in r²SCAN+rVV10 was typically 35 to 45% narrower than by G₀W₀ in our tests."], "structure": {"cell": {"a": 5.542, "b": 5.258, "c": 10.093, "beta": 97.02}, "sites": [["Pd", "2a", 0, 0, 0], ["N", "4e", 0.2388, 0.2288, 0.7231], ["H", "4e", 0.2614, 0.5994, 0.0415], ["H", "4e", 0.4236, 0.6672, 0.5942], ["O", "4e", 0.157, 0.0973, 0.283], ["O", "4e", 0.1898, 0.214, 0.5917], ["O", "4e", 0.3016, 0.7241, 0.5208], ["O", "4e", 0.3694, 0.0572, 0.7748]], "relaxed_in": "r²SCAN+rVV10", "before_relaxation": {"source": "a calculated one from the Materials Project", "space_group": "P2_1/c", "cell": {"a": 6.424, "b": 5.355, "c": 10.986, "beta": 108.07}, "sites": [["Pd", "2a", 0, 0, 0], ["N", "4e", 0.2553, 0.2336, 0.7238], ["H", "4e", 0.2415, 0.6046, 0.0386], ["H", "4e", 0.4039, 0.6678, 0.5933], ["O", "4e", 0.182, 0.0995, 0.2752], ["O", "4e", 0.191, 0.2163, 0.5948], ["O", "4e", 0.2722, 0.7201, 0.5212], ["O", "4e", 0.3903, 0.071, 0.7798]]}}, "values": {"formation_energy_eV_per_atom": -0.649, "energy_above_hull_meV_per_atom": 5, "cohesive_energy_eV_per_atom": 3.73, "band_gap_eV": 2.09, "gap_is_direct": false, "least_direct_gap_eV": 2.13, "density_g_per_cm3": 3.03, "volume_Å3_per_atom": 9.73, "magnetic_order": "none", "dimensions_of_bonding": 0, "is_polar": false, "nearest_neighbours_Å": {"H–O": 0.98, "N–O": 1.21, "Pd–O": 2.0}, "neighbours": {"Pd": "4 O (2 at 2.00 and 2 at 2.04 Å) [PdO₄ square]", "N": "3 O (1 at 1.21, 1 at 1.23 and 1 at 1.32 Å)", "H1": "1 O at 0.98 Å, facing 1 O at 1.78 Å (O–H···O 176°)", "H2": "1 O at 0.99 Å, facing 1 O at 1.74 Å (O–H···O 178°)", "O1 and O4": "1 N at 1.21 to 1.23 Å", "O2": "1 N at 1.32 Å and 1 Pd at 2.00 Å (N–O–Pd 117°)", "O3": "2 H at 0.98 and 0.99 Å (106° apart) and 1 Pd at 2.04 Å"}, "lowest_mixture_of_other_formulas": [{"formula": "(H3O)NO3", "space_group": "Pna2_1", "share_of_atoms": 0.711, "formation_energy_eV_per_atom": -0.743, "structure_is_from": "the Materials Project"}, {"formula": "Pd(NO3)2", "space_group": "P2_1/c", "share_of_atoms": 0.2, "formation_energy_eV_per_atom": -0.355, "structure_is_from": "the Materials Project"}, {"formula": "PdO", "space_group": "P4_2/mmc", "share_of_atoms": 0.089, "formation_energy_eV_per_atom": -0.611, "structure_is_from": "the Materials Project"}], "energy_above_that_mixture_meV_per_atom": 5}, "notes_on_the_results": {"notes": ["DFT reaches this structure both by itself and after a learned potential has taken the relaxation's first steps. No distortion of lower symmetry was looked for, except any that an order of spins or orbitals brings, so the crystal may be unstable against one.", "Through its 4 O, Pd shares corners with 2 N. Through its 3 O, N shares a corner with 1 Pd.", "The strongest bonds, judged by their lengths, form separate PdN₂H₄O₈ groups, and the shortest contact between those is H–O at 1.74 Å. Between atoms other than H it is O–O at 2.73 Å.", "The formation energy is relative to fcc Pd (ferromagnetic in r²SCAN+rVV10, unlike the real metal; the moments lower that metal by about 10 meV per Pd atom), N₂ molecules, H₂ molecules and O₂ molecules.", "Another structure of this formula, one from the Materials Project in space group Pbca, lies 3 meV per atom below the crystal, which counts as a tie, and has nearly the same volume.", "No moments survive from a start with parallel spins.", "The band gap is indirect, from the zone-boundary point k = (0.5, 0, 0) to the zone-boundary point k = (0.5, 0.5, 0). The least direct gap lies at the zone-boundary point k = (0.5, 0.5, −0.5). Here k is in the reciprocal axes of the conventional cell."]}, "run_times": {"relaxation_and_ground_state": ["r²SCAN+rVV10 single point, 2 runs (30 atoms, 36 k-points, spin-polarised): 5 to 6 s each on 16 vCPUs (AMD EPYC).", "r²SCAN+rVV10 relaxation, 4 runs (30 atoms): from 9 s (24 k-points, 10 steps) to 31 s (36 k-points, 13 steps) on 16 vCPUs, summing to 70 s.", "r²SCAN+rVV10 single point with band energies, 2 runs (30 atoms, 36 k-points): 7 s (bands at 95 k-points) and 16 s (bands at 51 k-points) on 16 vCPUs.", "Together these used 28 vCPU-minutes."]}}